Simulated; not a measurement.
{"formula": "HfRuSn", "space_group": "P-62m", "property": "optical response and colour of a metal", "method": {"name": "r²SCAN", "program": "dft", "known_error": "In our tests on 21 metals, its reflectance near 633 nm missed the measured one by 4 percentage points in the median, but by 19 to 28 in copper, TiN and AuAl₂, and in an earlier test by 38 in VN."}, "notes": ["The spectrum is that of independent particles, without local fields or spin–orbit coupling. The free electrons' damping isn't calculated, but taken as 0.1 eV. The transitions between bands are smeared by 0.1 eV, and their lifetimes, which would smooth peaks and dips, are left out.", "A reflectance is a flat surface's at normal incidence, and the colour is that of its mirror reflection in daylight. They and ε are means over polarisations. The film is free-standing and has that mean ε, and the sunlight is AM1.5G. The sphere is far smaller than the wavelength, and a value for a range is a mean over photon energy.", "The lowest plasmon is taken as the first energy at which ε₁ rises through zero with an ε₂ under 2, or under 5 if that zero is sharp. The strongest peak of energy loss can lie far higher. Over 8 eV ε₁ often grazes zero, so the plasmon can be many eV wide, and another zero could have counted. Its energy hasn't been tested against measurement."], "structure": {"cell": {"a": 7.613, "c": 3.298}, "sites": [["Hf", "3f", 0.388, 0, 0], ["Ru", "1a", 0, 0, 0], ["Ru", "2d", "1/3", "2/3", 0.5], ["Sn", "3g", 0.7191, 0, 0.5]], "relaxed_in": "r²SCAN", "starting_structure": "a calculated one from the Alexandria database"}, "values": {"unscreened_plasma_energy_of_free_electrons_eV": 1.39, "least_unscreened_plasma_energy_over_polarisations_eV": 1.33, "polarisation_of_plasmon_and_onset": "along c", "lowest_plasmon_eV": 17.48, "interband_onset_eV": null, "reflectance_percent": {"450 nm": 51, "550 nm": 53, "633 nm": 49, "650 nm": 49}, "permittivity_at_633_nm": {"ε1": 20, "ε2": 18}, "interband_ε2": {"0.5 eV": 15, "0.75 eV": 10, "1 eV": 12, "1.25 eV": 17, "1.5 eV": 15, "2 eV": 18, "3 eV": 20, "5 eV": 15}, "colour_CIELAB": {"L*": 77, "a*": -2, "b*": 1, "C*": 3}, "sunlight_absorbed_by_an_opaque_piece_percent": 51, "daylight_through_a_10_nm_film_percent": 17, "width_of_hyperbolic_range_eV": 0.0, "absorption_of_a_small_sphere_in_water_um2_per_um3": {"400 to 700 nm": 7.6, "700 to 1350 nm": 2.4}, "mean_interband_ε2_from_800_to_2500_nm": 13}, "ground_state": {"method": "r²SCAN", "program": "dft", "energy_above_hull_meV_per_atom": 35, "magnetic_order": "none"}, "notes_on_the_results": {"notes": ["The free electrons' plasma energy is 1.39 eV (1.3 across c and 1.5 along c). The plasmon is given for light polarised along c, where the crystal conducts best. That polarisation's ε₁ first rises through zero at 0.26 eV, but with an ε₂ of 15 that is too damped to count as a plasmon. The lowest zero that is sharp, or has little loss, is the plasmon at 17.48 eV.", "Up to 8 eV, the mean ε₂ of the transitions between bands has local peaks of 25 at 2.4 eV and 22 at 3.8 eV. For light polarised along c, the ε₂ of the transitions between bands is already over 1 at 0.3 eV, the lowest energy that is looked at, so no onset is given. A clear window, in which it stays under 1 just above the plasmon, is looked for only where the plasmon lies under 5 eV.", "The absorption of a small sphere of it in water has no strong, clear peak between 0.5 and 5 eV, but rises to 36 μm² per μm³ by 5 eV. The sphere's plasmon needs ε₁ near −3.5 and a small ε₂.", "From 3.86 eV to 4.58 eV, ε₁ is negative for one polarisation and positive for another, and that is the widest of several such stretches. But to count as hyperbolic it has to be larger in size than ε₂ in both, and no such range is 0.05 eV wide. Within that stretch it comes nearest at 4.42 eV, where ε is −3.2 + 16i across c and 3.4 + 17i along c."]}, "run_times": {"this_property": ["r²SCAN single point with independent-particle optics (9 atoms, 468 k-points, 164 bands, k·p interpolation between the k-points): 97 s on 4 vCPUs (Intel Xeon)."]}}